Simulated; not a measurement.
{"formula": "LiFeO2", "space_group": "R-3m", "property": "magnetic ground state among collinear orders", "method": {"name": "r²SCAN+U (U = 2.5 eV on Fe)", "program": "dft", "known_error": "On oxides and halides with a U in our tests, it told rightly whether a magnet has a net moment or is an antiferromagnet in 158 of 184, missed measured ordered moments by 0.3 μB on average, and gave an order to 10 of 11 that really have none. Its competing phases and elements may have used any of our builds. Put on one zero, their energies agreed within 0.13 meV per atom in nine of ten, but about one magnetic run in fifty ended in another state."}, "notes": ["The moments are spins alone, and a site's is that within a sphere whose radius is about 0.4 of its atom's shortest bond.", "A real form can lie above another if it is made at high pressure or temperature. DFT can also misrank two forms, as r²SCAN puts rutile above anatase, and hcp Co above bcc.", "In our tests on oxides, the gap in r²SCAN with a U missed measured ones by 0.5 eV on average, and was about as often too wide as too narrow."], "caution": "Some of these results are doubtful; see the notes after them.", "structure": {"cell": {"a": 2.956, "c": 14.511}, "sites": [["Li", "3a", 0, 0, 0], ["Fe", "3b", 0, 0, 0.5], ["O", "6c", 0, 0, 0.2435]], "relaxed_in": "r²SCAN+U (U = 2.5 eV on Fe)", "starting_structure": "a calculated one from the Materials Project"}, "values": {"magnetic_order": "antiferromagnetic", "kind_of_order_is_decided_in_this_method": true, "net_moment_μB_per_formula_unit": 0.0, "site_moments_μB": {"Fe": [4.0, -4.0], "O": [0.33, -0.33]}, "list_of_orders": [{"order": "the ground state's order (spins opposed in none of the Fe–Fe pairs at 2.96 Å and half at 5.12 Å)", "energy_meV_per_magnetic_atom": -2.9}, {"order": "spins opposed in none of the Fe–Fe pairs at 2.96 Å and 1/4 at 5.12 Å", "energy_meV_per_magnetic_atom": -1.5}, {"order": "parallel spins", "energy_meV_per_magnetic_atom": 0}, {"order": "spins opposed in 1/3 of the Fe–Fe pairs at 2.96 Å and 5/12 at 5.12 Å", "energy_meV_per_magnetic_atom": 4.8}]}, "ground_state": {"method": "r²SCAN+U", "program": "dft", "energy_above_hull_meV_per_atom": 27}, "notes_on_the_results": {"notes": ["By their coarse meshes of k-points, the list's energies can be several meV off.", "The crystal lies 27 meV per atom above another structure of this formula, one from the Materials Project in space group I4_1/amd.", "Spins are parallel out to 2.96 Å, and opposed in half of the Fe–Fe pairs at 5.12 Å and in half at 5.92 Å. The spins form alternating (001) layers, 4.8 Å apart.", "This is the lowest state found from nine collinear starts. The list's distances and energies, per Fe, are from rougher runs with fewer k-points, on the structure relaxed from parallel spins. With the full k-points, and relaxed only where that promised a gain, this state lies 2.9 meV per Fe below parallel spins. Relaxing this order promised next to no gain, so its structure is the one to which the parallel start relaxed. The list leaves out further states, from +16.6 up."]}}